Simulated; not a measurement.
{"formula": "Sr3AcSb2N", "space_group": "Immm", "property": "electric field gradients and quadrupole couplings", "method": {"name": "r²SCAN+rVV10", "program": "dft", "known_error": "In our tests on 74 crystals, 83 quadrupole couplings of various elements lay typically 10% from the measured ones, and within 25% four times in five, though small ones can be far off."}, "notes": ["The gradients are for atoms at rest. Vzz is the tensor's principal value of largest size. A coupling is the size of eQVzz/h, for the isotope's tabulated quadrupole moment Q (Stone, IAEA, INDC(NDS)-0833, 2021). A site's number counts its element's sites in the structure's order.", "Spin–orbit coupling is left out, which can move the gradients at and beside Sb. In our tests it moved some heavy elements' by next to nothing, and Bi's in Bi₂Se₃ by over half.", "We haven't compared a gradient at Ac with measurement, so the known error doesn't cover it.", "The remaining notes are on the crystal's structure and ground state.", "Without spin–orbit coupling, a narrow gap in r²SCAN+rVV10 of a compound of Sb, Te, Hg or Tl can be too wide as well as too narrow."], "caution": "Some of these results are doubtful; see the notes after them.", "values": {"sites": {"Sr1": {"Vzz_1e21_V_per_m2": -17.5, "asymmetry": 0.16, "isotope": "87Sr", "quadrupole_coupling_size_MHz": 129, "highest_NQR_line_MHz": 21.5}, "Sr2": {"Vzz_1e21_V_per_m2": -6.1, "asymmetry": 0.1, "isotope": "87Sr", "quadrupole_coupling_size_MHz": 45.0, "highest_NQR_line_MHz": 7.49}, "Ac": {"Vzz_1e21_V_per_m2": -71.6, "asymmetry": 0.04}, "Sb": {"Vzz_1e21_V_per_m2": -5.68, "asymmetry": 0.22, "Vzz_axis": "along c (towards a neighbouring Sr)", "isotope": "121Sb", "quadrupole_coupling_size_MHz": 74.5, "highest_NQR_line_MHz": 22.2}, "N": {"Vzz_1e21_V_per_m2": 4.35, "asymmetry": 0.95, "isotope": "14N", "quadrupole_coupling_size_MHz": 2.15, "highest_NQR_line_MHz": 2.13}}}, "structure": {"cell": {"a": 5.106, "b": 5.108, "c": 17.133}, "sites": [["Sr", "2a", 0, 0, 0], ["Sr", "4j", 0.5, 0, 0.3334], ["Ac", "2c", 0.5, 0.5, 0], ["Sb", "4j", 0.5, 0, 0.1385], ["N", "2d", 0.5, 0, 0.5]], "relaxed_in": "r²SCAN+rVV10", "starting_structure": "a calculated one from the Alexandria database"}, "ground_state": {"method": "r²SCAN+rVV10", "program": "dft", "energy_above_hull_meV_per_atom": 0, "magnetic_order": "none"}, "notes_on_the_results": {"notes": ["By Löwdin's projections, Sb's p orbital along the axis of Vzz holds 1.34 electrons, and the two across it 1.31 each on average. These counts move charge from anions to cations, so they compare only between sites with like neighbours, and to about 0.03 electron. In our tests an imbalance of under 0.2 electron followed the gradient poorly.", "Where the asymmetry is near 1, Vzz's sign and axis say little."]}, "run_times": {"this_property": ["r²SCAN+rVV10 single point with electric field gradients (7 atoms, 200 k-points): 18 s on 4 vCPUs (AMD EPYC).", "r²SCAN+rVV10 single point (7 atoms, 200 k-points): 22 s on 4 vCPUs (AMD EPYC).", "Together these used 2.7 vCPU-minutes."]}}